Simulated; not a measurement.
{"material": "amorphous Al₀.₈Si₀.₂O₁.₆ on monolayer WSe₂", "family": "amorphous insulators on monolayer channels", "design": {"channel": "WSe2", "host": "Al", "guest": "Si", "share": 0.2, "nitrogen": 0}, "what": "one periodic stack of amorphous Al₀.₈Si₀.₂O₁.₆ and monolayer WSe₂, with two interfaces", "formula": "Al44W12H8O92Se24Si11", "method": "A stack is periodic, with one perfect trigonal prismatic sheet of 12 formula units between the two faces of a film of the insulator. The film was melted and quenched alone by the learned potential PET-MAD, with every mass set to 25 u, and four hydrogens on each face, which extra anions balance (two H₂O in an oxide). Restraints kept it within 21 Å, the anions apart, and each hydrogen on an anion near its face. That potential, with D3's dispersion, laid the sheet on the film and set the stack's height. Then r²SCAN+rVV10 relaxed its atoms for up to about eight steps at Γ, and r²SCAN at one other k-point lined up the sheet and the film's middle by the potentials at their atoms. The insulator's edges are medians over 6 cells of the glass alone, which PET-MAD quenched and r²SCAN relaxed. They are from PBE0 with 1/ε∞ of exact exchange, in one snapshot of PET-MAD's zero-point and 300 K vibrations. The sheet is cut from the 2H crystal, as r²SCAN+rVV10 relaxes that. Its edges are the free sheet's in HSE06, each moved as spin–orbit coupling moves r²SCAN's. The code is our DFT code, but for the crystal, the spin–orbit shifts and the glass's ε∞, which are VASP's.", "check_against_measurements": {"summary": "This method failed its check, against 20 barriers for holes by photoemission on MoS₂ and WS₂ of one or more layers. A change of insulator was 1.31 eV off (root mean square), where 0.5 was allowed and predicting no change gives 1.28. The values were 1.0 eV off, and the worst, one each of TiO₂ and ZnO, 2.5 eV. Three changes of channel on silica were 0.95 eV off, against 0.57. Six conduction edges by internal photoemission were from 0.4 eV too low to 1.4 eV too high. These figures are from before hydrogen was tethered to the anions in the melt. The channel's gap, which the barrier for electrons subtracts, is unchecked, as are the density, the permittivity and the bonds.", "properties": {}}, "caveats": ["The barriers rest on the dipoles of the film's faces, which the potential and the assumed amount of hydrogen set, and the standard errors leave that out. The potential feels no long-range field, and nothing keeps a film unpolarised. So a stack's barriers are for the film's middle, between faces whose own can differ by 2 eV. An insulator that is grown on a sheet may meet it quite differently, and its screening of the sheet's gap isn't included.", "A stack has a gap if r²SCAN gives it over 0.3 eV at its one k-point. The others are averaged in, and the mean is unsound if they are the majority.", "By our own rule, a cell is partly crystallised if its cations' strongest Bragg peak is over half a perfect crystal's. Glassy ones have 0.15 to 0.4 of it, and some lie between.", "The hybrid's gaps of these glasses can miss those of real films by about 2 eV either way. Silica's is 9.9 eV against a measured 8.9 (Afanas'ev and Stesmans, 2000).", "The quick quench leaves defects in some films, such as molecules of water, or silicon with under four anions."], "this_stack": {"electron_barrier_ev": 1.993, "hole_barrier_ev": 3.779, "r2scan_gap_at_one_k_point_ev": 2.284}, "mean_of_all_stacks": {"electron_barrier_ev": 1.644, "hole_barrier_ev": 4.126, "percent_with_a_gap": 100.0}, "partly_crystallised": false, "strongest_bragg_peak_of_the_cations": 0.156, "closest_pair_across_without_hydrogen": {"atoms": "Se–O", "angstrom": 3.07}, "hydrogens_on_no_anion": 0, "oxygens_with_two_or_more_hydrogens": 0, "silicons_with_under_four_anions": 0, "quench_ps": 14.7, "structure_from_learned_potential": {"lattice_angstrom": [[11.424, 0.0, 0.0], [-5.712, 9.894, 0.0], [0.0, 0.0, 27.142]], "sites_fractional": [["W", 0.1555, 0.6463, 0.0632], ["Se", 0.8217, 0.3127, 0.0019], ["Se", 0.8216, 0.3138, 0.1245], ["W", 0.3216, 0.9793, 0.0636], ["Se", 0.9889, 0.6466, 0.0019], ["Se", 0.9881, 0.6459, 0.1242], ["W", 0.1546, 0.1467, 0.0635], ["Se", 0.8222, 0.8137, 0.0017], ["Se", 0.8212, 0.8136, 0.123], ["W", 0.321, 0.4801, 0.0631], ["Se", 0.9889, 0.1472, 0.002], ["Se", 0.988, 0.1469, 0.1246], ["W", 0.4884, 0.8134, 0.0634], ["Se", 0.155, 0.48, 0.0014], ["Se", 0.1549, 0.4799, 0.1246], ["W", 0.4871, 0.3126, 0.0627], ["Se", 0.1549, 0.9792, 0.003], ["Se", 0.1546, 0.9798, 0.1248], ["W", 0.6537, 0.6461, 0.0624], ["Se", 0.3205, 0.313, 0.0019], ["Se", 0.3217, 0.3135, 0.1244], ["W", 0.8212, 0.9812, 0.063], ["Se", 0.4874, 0.6467, 0.0016], ["Se", 0.4885, 0.6462, 0.1243], ["W", 0.6553, 0.1461, 0.0634], ["Se", 0.3219, 0.8133, 0.002], ["Se", 0.3215, 0.8129, 0.1248], ["W", 0.8218, 0.4795, 0.0628], ["Se", 0.4881, 0.1455, 0.0022], ["Se", 0.4884, 0.1472, 0.1244], ["W", 0.9889, 0.813, 0.0631], ["Se", 0.6548, 0.4795, 0.0015], ["Se", 0.6535, 0.4786, 0.1231], ["W", 0.9885, 0.3136, 0.0632], ["Se", 0.6546, 0.9798, 0.0018], ["Se", 0.6551, 0.9801, 0.125], ["Al", 0.8706, 0.886, 0.8555], ["O", 0.2859, 0.1099, 0.9046], ["Al", 0.7607, 0.9795, 0.2656], ["Al", 0.2714, 0.9968, 0.3077], ["O", 0.8506, 0.1815, 0.3804], ["Al", 0.1602, 0.1429, 0.6773], ["O", 0.1985, 0.1256, 0.613], ["O", 0.899, 0.4899, 0.6924], ["Al", 0.4713, 0.5991, 0.3247], ["Al", 0.7585, 0.3161, 0.7006], ["O", 0.1423, 0.9502, 0.3567], ["Si", 0.6293, 0.5869, 0.6609], ["O", 0.3237, 0.2734, 0.6915], ["O", 0.5628, 0.0022, 0.5918], ["O", 0.9103, 0.4406, 0.3799], ["O", 0.9666, 0.6208, 0.7956], ["Al", 0.3468, 0.4421, 0.7044], ["O", 0.7496, 0.3135, 0.6342], ["O", 0.7285, 0.9074, 0.5673], ["Al", 0.6323, 0.6784, 0.8147], ["O", 0.325, 0.9574, 0.6528], ["O", 0.6328, 0.7548, 0.76], ["O", 0.1339, 0.8618, 0.2733], ["Al", 0.9214, 0.4539, 0.6238], ["O", 0.6008, 0.9365, 0.2807], ["O", 0.2892, 0.3949, 0.7704], ["O", 0.7679, 0.3289, 0.7758], ["O", 0.0919, 0.4864, 0.6389], ["O", 0.7864, 0.6315, 0.2195], ["Al", 0.2465, 0.3378, 0.37], ["O", 0.8459, 0.5463, 0.5924], ["O", 0.5912, 0.456, 0.625], ["O", 0.2356, 0.545, 0.5108], ["O", 0.1032, 0.6624, 0.3296], ["O", 0.566, 0.925, 0.6914], ["Al", 0.2236, 0.6257, 0.6734], ["Al", 0.3161, 0.0674, 0.606], ["Al", 0.6288, 0.3588, 0.7757], ["O", 0.1821, 0.4389, 0.3964], ["O", 0.965, 0.6926, 0.4039], ["O", 0.567, 0.6603, 0.3802], ["Al", 0.9654, 0.2184, 0.3294], ["Si", 0.8975, 0.6941, 0.6173], ["O", 0.7854, 0.1405, 0.5296], ["O", 0.0697, 0.2305, 0.6613], ["O", 0.8496, 0.2257, 0.715], ["O", 0.8214, 0.809, 0.4815], ["Si", 0.4772, 0.8732, 0.3197], ["Al", 0.8646, 0.5013, 0.5259], ["O", 0.4744, 0.2119, 0.6177], ["Si", 0.3769, 0.6898, 0.5098], ["Al", 0.0397, 0.7719, 0.3334], ["O", 0.2788, 0.6057, 0.831], ["O", 0.0601, 0.4621, 0.7628], ["O", 0.7196, 0.5209, 0.3787], ["O", 0.6894, 0.1915, 0.4398], ["O", 0.9048, 0.7904, 0.5734], ["Si", 0.8527, 0.6605, 0.7878], ["O", 0.0761, 0.1312, 0.74], ["O", 0.3401, 0.1557, 0.2859], ["O", 0.7019, 0.536, 0.778], ["O", 0.5541, 0.9183, 0.3766], ["O", 0.8225, 0.1243, 0.6206], ["Al", 0.3698, 0.2364, 0.4635], ["Al", 0.7202, 0.6651, 0.3586], ["O", 0.467, 0.6767, 0.5529], ["Al", 0.4864, 0.3176, 0.6714], ["Al", 0.9087, 0.3059, 0.7733], ["O", 0.0243, 0.0013, 0.532], ["O", 0.2985, 0.5694, 0.717], ["Al", 0.5616, 0.7853, 0.4143], ["Si", 0.8474, 0.5315, 0.4044], ["Al", 0.6381, 0.3364, 0.5951], ["O", 0.3546, 0.7367, 0.6346], ["O", 0.161, 0.7132, 0.7108], ["Si", 0.8484, 0.9016, 0.4334], ["O", 0.236, 0.9535, 0.5577], ["O", 0.0139, 0.9673, 0.8924], ["Al", 0.9589, 0.9388, 0.7343], ["O", 0.9439, 0.4199, 0.5585], ["Al", 0.0805, 0.7187, 0.4525], ["Al", 0.6509, 0.842, 0.706], ["O", 0.1036, 0.9671, 0.6941], ["Al", 0.1429, 0.3683, 0.619], ["O", 0.8716, 0.7176, 0.3103], ["O", 0.4363, 0.1127, 0.4837], ["O", 0.6848, 0.3504, 0.5337], ["Al", 0.6045, 0.2619, 0.4767], ["O", 0.7183, 0.9341, 0.4374], ["O", 0.2851, 0.2345, 0.5154], ["Al", 0.2312, 0.5151, 0.7777], ["O", 0.9945, 0.0323, 0.4315], ["O", 0.9897, 0.3378, 0.4694], ["Si", 0.777, 0.7172, 0.2652], ["O", 0.8101, 0.7188, 0.8365], ["O", 0.6943, 0.8324, 0.862], ["O", 0.9746, 0.2304, 0.8107], ["Si", 0.0462, 0.1461, 0.797], ["O", 0.1695, 0.8885, 0.4707], ["Si", 0.717, 0.0411, 0.5772], ["O", 0.0478, 0.7452, 0.6344], ["Al", 0.1544, 0.4827, 0.4563], ["O", 0.0833, 0.2749, 0.5629], ["Al", 0.3261, 0.9493, 0.5038], ["O", 0.3834, 0.9379, 0.3164], ["Si", 0.161, 0.0457, 0.8658], ["Al", 0.6947, 0.0592, 0.4066], ["Al", 0.117, 0.0744, 0.3869], ["O", 0.6332, 0.6407, 0.2959], ["Al", 0.8902, 0.1287, 0.676], ["O", 0.4422, 0.7022, 0.4565], ["Al", 0.8466, 0.8837, 0.5393], ["O", 0.1759, 0.9506, 0.8242], ["O", 0.5819, 0.6996, 0.6518], ["O", 0.3636, 0.4298, 0.3264], ["O", 0.5959, 0.2997, 0.7125], ["O", 0.4089, 0.7107, 0.3182], ["Al", 0.4637, 0.9187, 0.6436], ["O", 0.3553, 0.8189, 0.514], ["O", 0.8218, 0.8285, 0.3814], ["O", 0.8298, 0.4586, 0.4593], ["O", 0.8013, 0.8617, 0.247], ["O", 0.2689, 0.2192, 0.4097], ["Al", 0.9463, 0.2811, 0.532], ["O", 0.9094, 0.7726, 0.7457], ["O", 0.478, 0.2925, 0.8075], ["Al", 0.0662, 0.8625, 0.5291], ["Al", 0.1598, 0.8525, 0.6784], ["O", 0.1738, 0.1776, 0.834], ["Al", 0.0983, 0.534, 0.3638], ["O", 0.0965, 0.1897, 0.3471], ["O", 0.7914, 0.6772, 0.6604], ["O", 0.8346, 0.96, 0.6994], ["O", 0.3193, 0.4728, 0.6349], ["O", 0.5252, 0.4944, 0.7044], ["Al", 0.1495, 0.1606, 0.5527], ["O", 0.9946, 0.6768, 0.511], ["Al", 0.4337, 0.6458, 0.6132], ["O", 0.0545, 0.3983, 0.3157], ["O", 0.9319, 0.9828, 0.8014], ["Al", 0.8629, 0.3115, 0.4254], ["O", 0.4911, 0.5418, 0.839], ["O", 0.5354, 0.351, 0.4516], ["O", 0.1359, 0.613, 0.4287], ["Al", 0.3988, 0.3842, 0.8133], ["Al", 0.0141, 0.58, 0.7405], ["O", 0.8827, 0.1369, 0.2772], ["H", 0.1559, 0.7991, 0.258], ["H", 0.8018, 0.679, 0.1887], ["H", 0.3534, 0.2413, 0.2969], ["H", 0.0269, 0.422, 0.2856], ["H", 0.1566, 0.8609, 0.8328], ["H", 0.3564, 0.6072, 0.846], ["H", 0.6534, 0.8881, 0.8614], ["H", 0.3734, 0.1459, 0.8892]]}, "structure_after_r2scan": {"lattice_angstrom": [[11.424, 0.0, 0.0], [-5.712, 9.894, 0.0], [0.0, 0.0, 27.142]], "sites_fractional": [["W", 0.1579, 0.6249, 0.0509], ["Se", 0.8245, 0.2916, 0.9892], ["Se", 0.8252, 0.2924, 0.1124], ["W", 0.3256, 0.9584, 0.0516], ["Se", 0.9917, 0.6252, 0.9891], ["Se", 0.9911, 0.6244, 0.1125], ["W", 0.1579, 0.1246, 0.0509], ["Se", 0.8254, 0.7917, 0.9893], ["Se", 0.8244, 0.7918, 0.1115], ["W", 0.3248, 0.4584, 0.0507], ["Se", 0.9919, 0.1254, 0.989], ["Se", 0.9913, 0.125, 0.1124], ["W", 0.4911, 0.7909, 0.051], ["Se", 0.1579, 0.4585, 0.9892], ["Se", 0.158, 0.4581, 0.1123], ["W", 0.4909, 0.2912, 0.0506], ["Se", 0.1594, 0.9573, 0.9905], ["Se", 0.158, 0.9582, 0.1129], ["W", 0.6571, 0.6243, 0.0503], ["Se", 0.3242, 0.2915, 0.9891], ["Se", 0.3246, 0.2916, 0.1123], ["W", 0.8252, 0.9591, 0.0506], ["Se", 0.4907, 0.6249, 0.9889], ["Se", 0.4914, 0.6244, 0.1124], ["W", 0.6581, 0.1257, 0.0511], ["Se", 0.3247, 0.792, 0.9895], ["Se", 0.3247, 0.7908, 0.1127], ["W", 0.8247, 0.4585, 0.0506], ["Se", 0.4914, 0.1244, 0.9895], ["Se", 0.4919, 0.126, 0.1128], ["W", 0.992, 0.7913, 0.051], ["Se", 0.6576, 0.4577, 0.9889], ["Se", 0.6574, 0.4577, 0.1119], ["W", 0.9913, 0.2915, 0.0507], ["Se", 0.6575, 0.9587, 0.9896], ["Se", 0.6584, 0.9584, 0.1124], ["Al", 0.8778, 0.8894, 0.8604], ["O", 0.3055, 0.0943, 0.8923], ["Al", 0.7579, 0.9784, 0.2682], ["Al", 0.2724, 0.0026, 0.3113], ["O", 0.8515, 0.1873, 0.384], ["Al", 0.1587, 0.1481, 0.681], ["O", 0.1976, 0.1314, 0.6164], ["O", 0.8968, 0.4942, 0.6966], ["Al", 0.4719, 0.6034, 0.3277], ["Al", 0.757, 0.3199, 0.7043], ["O", 0.1415, 0.9531, 0.3597], ["Si", 0.6272, 0.5928, 0.6647], ["O", 0.3223, 0.2789, 0.6956], ["O", 0.5613, 0.0067, 0.5946], ["O", 0.9091, 0.4453, 0.3832], ["O", 0.9662, 0.6376, 0.7983], ["Al", 0.3459, 0.4479, 0.7084], ["O", 0.7481, 0.3193, 0.6379], ["O", 0.7282, 0.9129, 0.5701], ["Al", 0.6294, 0.7105, 0.8233], ["O", 0.3221, 0.962, 0.6559], ["O", 0.6261, 0.7698, 0.7658], ["O", 0.1361, 0.8708, 0.2758], ["Al", 0.9195, 0.4594, 0.6273], ["O", 0.5977, 0.9359, 0.2825], ["O", 0.2967, 0.4067, 0.7756], ["O", 0.7654, 0.3274, 0.7809], ["O", 0.0897, 0.4912, 0.6424], ["O", 0.7798, 0.6284, 0.2205], ["Al", 0.2458, 0.342, 0.3729], ["O", 0.8435, 0.5511, 0.5955], ["O", 0.5893, 0.4604, 0.6293], ["O", 0.2378, 0.5491, 0.513], ["O", 0.1019, 0.6672, 0.3324], ["O", 0.5635, 0.9333, 0.6943], ["Al", 0.2199, 0.6309, 0.6772], ["Al", 0.3147, 0.0728, 0.609], ["Al", 0.6276, 0.3567, 0.7803], ["O", 0.1815, 0.4438, 0.3992], ["O", 0.9624, 0.6967, 0.4073], ["O", 0.5699, 0.6662, 0.3826], ["Al", 0.9644, 0.2214, 0.3324], ["Si", 0.8957, 0.6997, 0.6199], ["O", 0.7852, 0.1462, 0.5328], ["O", 0.0687, 0.236, 0.6649], ["O", 0.8509, 0.2327, 0.7184], ["O", 0.8232, 0.8147, 0.4838], ["Si", 0.4767, 0.8768, 0.3225], ["Al", 0.8632, 0.5062, 0.5288], ["O", 0.4727, 0.2169, 0.6214], ["Si", 0.3781, 0.695, 0.5127], ["Al", 0.0397, 0.7773, 0.3342], ["O", 0.2743, 0.6132, 0.8342], ["O", 0.0576, 0.4694, 0.7676], ["O", 0.7193, 0.5259, 0.3804], ["O", 0.6883, 0.1955, 0.4429], ["O", 0.9046, 0.7963, 0.5758], ["Si", 0.8422, 0.6639, 0.7891], ["O", 0.0736, 0.1358, 0.7439], ["O", 0.3362, 0.1621, 0.2913], ["O", 0.7026, 0.531, 0.7774], ["O", 0.5561, 0.9233, 0.379], ["O", 0.8207, 0.1292, 0.6239], ["Al", 0.3698, 0.2421, 0.4666], ["Al", 0.7227, 0.6716, 0.3597], ["O", 0.4663, 0.6835, 0.557], ["Al", 0.4854, 0.3222, 0.6757], ["Al", 0.9084, 0.3099, 0.7774], ["O", 0.0245, 0.0077, 0.5351], ["O", 0.2923, 0.5713, 0.7206], ["Al", 0.5633, 0.7903, 0.4166], ["Si", 0.8454, 0.536, 0.4074], ["Al", 0.6367, 0.3421, 0.5987], ["O", 0.3521, 0.7414, 0.6387], ["O", 0.1581, 0.7192, 0.7146], ["Si", 0.8499, 0.9066, 0.4354], ["O", 0.2346, 0.9575, 0.5609], ["O", 0.0297, 0.9544, 0.8912], ["Al", 0.9563, 0.9452, 0.7381], ["O", 0.9423, 0.4249, 0.5619], ["Al", 0.0792, 0.724, 0.4552], ["Al", 0.6487, 0.8522, 0.7106], ["O", 0.0992, 0.9714, 0.697], ["Al", 0.1419, 0.3737, 0.6225], ["O", 0.8712, 0.7228, 0.3108], ["O", 0.4355, 0.1173, 0.4876], ["O", 0.6829, 0.355, 0.5372], ["Al", 0.6035, 0.2659, 0.4801], ["O", 0.7201, 0.9391, 0.4396], ["O", 0.2857, 0.2394, 0.519], ["Al", 0.2288, 0.5196, 0.7818], ["O", 0.9957, 0.0377, 0.4341], ["O", 0.9893, 0.3439, 0.4726], ["Si", 0.7742, 0.7184, 0.2654], ["O", 0.7974, 0.7235, 0.837], ["O", 0.7062, 0.8524, 0.8706], ["O", 0.9783, 0.2387, 0.8148], ["Si", 0.0445, 0.1492, 0.8013], ["O", 0.1685, 0.8935, 0.4736], ["Si", 0.7161, 0.0463, 0.5802], ["O", 0.0453, 0.7492, 0.6378], ["Al", 0.1539, 0.4882, 0.4589], ["O", 0.0827, 0.2806, 0.5665], ["Al", 0.3246, 0.9533, 0.5069], ["O", 0.384, 0.943, 0.32], ["Si", 0.1691, 0.0394, 0.86], ["Al", 0.6955, 0.0644, 0.4095], ["Al", 0.1179, 0.079, 0.3894], ["O", 0.6325, 0.6446, 0.2978], ["Al", 0.8892, 0.1347, 0.6792], ["O", 0.4469, 0.7093, 0.4599], ["Al", 0.8466, 0.8902, 0.5416], ["O", 0.1665, 0.9513, 0.8118], ["O", 0.5783, 0.705, 0.6564], ["O", 0.3648, 0.4343, 0.3302], ["O", 0.5919, 0.2984, 0.7169], ["O", 0.4074, 0.7138, 0.3223], ["Al", 0.461, 0.9242, 0.6464], ["O", 0.3533, 0.8223, 0.5167], ["O", 0.8245, 0.8344, 0.3831], ["O", 0.8273, 0.4622, 0.4624], ["O", 0.7964, 0.8617, 0.2467], ["O", 0.2692, 0.2241, 0.4128], ["Al", 0.9461, 0.2871, 0.5352], ["O", 0.8957, 0.7768, 0.7474], ["O", 0.4807, 0.3024, 0.8143], ["Al", 0.0653, 0.8676, 0.5318], ["Al", 0.1569, 0.8578, 0.6818], ["O", 0.1704, 0.1753, 0.8371], ["Al", 0.0962, 0.5383, 0.3663], ["O", 0.0965, 0.1945, 0.3503], ["O", 0.7887, 0.6836, 0.6622], ["O", 0.8318, 0.9671, 0.7032], ["O", 0.318, 0.478, 0.6386], ["O", 0.5241, 0.5005, 0.7085], ["Al", 0.1493, 0.1668, 0.556], ["O", 0.9937, 0.6814, 0.514], ["Al", 0.4314, 0.6509, 0.6171], ["O", 0.0515, 0.4013, 0.3186], ["O", 0.9274, 0.9873, 0.8058], ["Al", 0.8618, 0.3162, 0.4287], ["O", 0.4973, 0.5624, 0.8448], ["O", 0.5353, 0.3554, 0.4547], ["O", 0.1346, 0.618, 0.4316], ["Al", 0.4173, 0.4091, 0.8164], ["Al", 0.0108, 0.5863, 0.7449], ["O", 0.879, 0.1344, 0.2816], ["H", 0.1569, 0.8122, 0.257], ["H", 0.781, 0.6635, 0.1881], ["H", 0.3687, 0.2521, 0.3033], ["H", 0.0251, 0.4242, 0.288], ["H", 0.1344, 0.8558, 0.8159], ["H", 0.3492, 0.6166, 0.8518], ["H", 0.6694, 0.9017, 0.8871], ["H", 0.3853, 0.1552, 0.8733]]}, "definitions": "The barrier for holes is the channel's valence edge less the insulator's, and that for electrons is the insulator's conduction edge less the channel's. By our own rule, the glass's valence edge passes over one filled level for every 20 anions, which in oxides usually puts it 0.2 to 0.7 eV under the highest, and with nitrogen can put it further. Its conduction edge passes over up to as many empty levels that are spread over fewer than ten atoms.", "run_times": ["r²SCAN and HSE06 on the channel in our DFT code, 2 runs (3 to 12 atoms): 24 to 45 s each on 16 vCPUs (AMD EPYC, Intel Xeon).", "melt, quench and vibrations of the glass with PET-MAD, 6 runs (117 atoms): 1,820 to 1,961 s each on 4 vCPUs (AMD EPYC).", "r²SCAN relaxation of the glass in our DFT code, 6 runs (117 atoms): 81 to 266 s each on 16 vCPUs (AMD EPYC).", "levels of the glass in our DFT code, once with HSE06 and twice with dielectric-dependent PBE0, 6 runs (117 atoms): 115 to 319 s each on 16 vCPUs (AMD EPYC).", "melt and quench of the film with PET-MAD, 16 runs (155 atoms): 1,679 to 3,395 s each on 4 vCPUs (AMD EPYC, Intel Xeon).", "relaxation of the sheet on the film with PET-MAD and D3, 16 runs (191 atoms): 512 to 1,064 s each on 4 vCPUs (AMD EPYC).", "r²SCAN+rVV10 relaxation of the stack in our DFT code, 16 runs (191 atoms): 76 to 175 s each on 16 vCPUs (AMD EPYC, Intel Xeon)."]}